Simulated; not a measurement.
{"formula": "Zr2CoGe", "space_group": "Pmn2_1", "property": "magnetic ground state among collinear orders", "method": {"name": "r²SCAN", "program": "dft", "known_error": "On metals of V to Ni other than oxides and halides in our tests, it told rightly whether a magnet has a net moment or is an antiferromagnet in 82 of 96, made strong magnets' net moments 14% too large on average, and gave moments to 13 of 22 that have no magnetic order. Its competing phases and elements may have used any of our builds. Put on one zero, their energies agreed within 0.13 meV per atom in nine of ten, but about one magnetic run in fifty ended in another state."}, "notes": ["The moments are spins alone, and a site's is that within a sphere whose radius is about 0.4 of its atom's shortest bond.", "r²SCAN puts the magnetic metals Cr, Fe and Co too low in energy beside many of their compounds, so one that has been made can seem unstable, most of all where that element is among its competing phases.", "Plain r²SCAN's moments in the antiferromagnetic metals that we tested were about right where the measured ones are large, but 1 to 2 μB too high where those are about 2 μB or less. Plain r²SCAN also gives moments, small or large, to many metals that have no magnetic order."], "caution": "Some of these results are doubtful; see the notes after them.", "structure": {"cell": {"a": 3.796, "b": 6.99, "c": 5.39}, "sites": [["Zr", "2a", 0, 0.0588, 0], ["Zr", "2a", 0, 0.5922, 0.233], ["Co", "2a", 0, 0.2069, 0.5112], ["Ge", "2a", 0, 0.7014, 0.7311]], "relaxed_in": "r²SCAN", "starting_structure": "a calculated one from the Open Quantum Materials Database"}, "values": {"magnetic_order": "antiferromagnetic", "kind_of_order_is_decided_in_this_method": true, "net_moment_μB_per_formula_unit": 0.0, "site_moments_μB": {"Co": [1.12, -1.12]}, "list_of_orders": [{"order": "the ground state's order (spins opposed in all of the Co–Co pairs at 3.76 Å, half at 4.37 Å, all at 5.41 Å and none at 6.97 Å)", "energy_meV_per_magnetic_atom": -30}, {"order": "spins opposed in all of the Co–Co pairs at 3.76 Å, half at 4.37 Å, all at 5.41 Å and all at 6.97 Å", "energy_meV_per_magnetic_atom": -26}, {"order": "spins opposed in all of the Co–Co pairs at 3.76 Å, half at 4.37 Å, none at 5.41 Å and none at 6.97 Å", "energy_meV_per_magnetic_atom": -24}, {"order": "spins opposed in all of the Co–Co pairs at 3.76 Å, half at 4.37 Å, half at 5.41 Å and half at 6.97 Å", "energy_meV_per_magnetic_atom": -23}, {"order": "parallel spins on Co (0.3 μB on Co)", "energy_meV_per_magnetic_atom": 0}]}, "ground_state": {"method": "r²SCAN", "program": "dft", "energy_above_hull_meV_per_atom": 76}, "notes_on_the_results": {"notes": ["By their coarse meshes of k-points, the list's energies can be several meV off.", "Another structure of this formula, one from Alexandria in space group P2_1/m, lies 11 meV per atom below the crystal.", "Spins are opposed in all of the Co–Co pairs at 3.80 Å and in half at 4.39 Å. The spins form alternating (101) layers, 3.1 Å apart.", "This is the lowest state found from 13 collinear starts. The list's distances and energies, per Co, are from rougher runs with fewer k-points, on the structure relaxed from parallel spins. With the two compared states relaxed and with the full k-points, this state lies 40 meV per Co below parallel spins. The list leaves out further states, from −18.8 up."]}}